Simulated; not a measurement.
{"reaction": "AuMe(PMe3) → AuMe + PMe3", "what": "Loss of PMe3 from methyl(trimethylphosphine)gold as a neutral molecule, in the gas", "ligands": {"Me": "methyl", "PMe3": "trimethylphosphine"}, "about": "Each species is calculated as one uncharged molecule in vacuum, in its lowest form found, whatever its form in a real solid, liquid or vapour. Molecules are chosen to fill series, and some have never been made.", "series": ["Loss of L from AuMeL as a neutral molecule, in the gas"], "method": {"program": "The DFT code, in Gaussian basis sets, with all electrons and scalar relativity (X2C).", "structures": "Shapes, conformers and spins were searched with the learned potential OrbMol-v2. The lowest few of each spin were then relaxed in PBE0-D3(BJ), which also gave the harmonic vibrations. That used x2c-TZVPPall on C and H, and the energies' basis on other atoms.", "energies": "Single points on those structures, each with a search for lower electronic states, in x2c-TZVPPall (quadruple zeta from K on) with added diffuse functions, and with no counterpoise correction. Open shells are unrestricted, and so is a singlet where that lowers it. Each species has the spin that is lowest in ωB97M-V, which is the main method. ωB97M(2) is a double hybrid. Its second-order term can fail badly for a partly filled d shell, above all in the first row.", "CCSD(T)": "On restricted Hartree–Fock orbitals, in x2c-TZVPPall, plus MP2's change on going to x2c-QZVPPall with added diffuse functions. Hf to Hg instead have cc-pwCVTZ-PP and cc-pwCVQZ-PP, with core potentials. The valence is correlated, with any shells just under it, and the rest is frozen. It isn't extrapolated to a complete basis.", "thermal_terms": "An ideal gas at 1 bar, of rigid rotors with PBE0-D3(BJ)'s unscaled harmonic vibrations. The entropy of modes under about 100 cm⁻¹ is damped by Grimme's formula. Only one conformer counts, so entropies and free energies of floppy molecules are rough. All the methods share these terms, and the spin–orbit shift.", "charges_and_bond_orders": "Intrinsic charges and spin populations come from the DFT code's own form of intrinsic atomic orbitals, and bond orders are Wiberg–Mayer indices in similar orbitals.", "spin_orbit_coupling": "Its shift is that of self-consistent two-component PBE0, in a triple-zeta basis with spin–orbit core potentials on heavy atoms. A light degenerate radical has its first-order lowering instead, and a free F, Cl or Br atom has its hydride's shift plus that lowering (an atom's from the DFT code's built-in PBE atom)."}, "check_against_measurements": "On 25 measured binding enthalpies of neutral ligands (mostly CO on transition metals, and amines and ethers on group 13), ωB97M-V is off by a mean of 13 kJ/mol (12%), and misses the marks that were set beforehand. Its changes between like molecules are 52% off, and 23 of the 27 clear ones have the right sign. The other methods' mean errors are PBE0-D3(BJ) 14% (a miss), r²SCAN-D4 17% (a miss), ωB97M(2) 27% (a miss), CCSD(T) 9.9% on 18. CCSD(T)'s leaves out 2 cases with a free Cu atom or opposed spins, withheld by a rule made after this check showed that such values can be far off.", "check_of_the_search": "Of 139 random reactions that were searched again, with 2.5 times the effort and other random starts, 0 of 263 species and 2 of 32 saddles came out over 4 kJ/mol lower. The largest fall in a barrier was 41 kJ/mol (13%). The reaction enthalpies moved by a mean of 0.1 kJ/mol (0.04%). That leaves out 1 whose repeat hadn't ended.", "products_less_reactants": {"enthalpy_at_298_K_kJ_per_mol": {"ωB97M-V": 190.6, "PBE0-D3(BJ)": 196.8, "r²SCAN-D4": 198.1, "ωB97M(2)": 198.6, "CCSD(T)": 185.8}, "agreement": "The 5 values agree on its sign. They span 13 kJ/mol, or 7% of ωB97M-V's.", "its_parts_kJ_per_mol": {"ωB97M-V electronic energy": 191.6, "spin–orbit shift": 4.6, "PBE0-D3(BJ) zero-point energy": -4.7, "heating to 298 K": -1.0}, "PBE0-D3(BJ)_entropy_at_298_K_J_per_mol_K": 147, "ωB97M-V_Gibbs_energy_at_1_bar_kJ_per_mol": {"298 K": 147, "500 K": 115, "700 K": 84}, "D3(BJ)_dispersion's_part_of_PBE0's_value_kJ_per_mol": 13.0}, "the_broken_bond_in_PBE0-D3(BJ)": {"ligand": "PMe3", "distances_Å": {"Au–P": 2.284}, "bond_order": 0.49, "relaxed_force_constant_N_per_m": 177, "ligand's_intrinsic_charge_e": 0.24, "ligand's_Bader_charge_e": 0.36, "electronic_energy_to_part_the_unrelaxed_fragments_kJ_per_mol": 209, "their_relaxation_afterwards_kJ_per_mol": {"the rest": -6, "the ligand": -5}}, "ceilings_on_the_rate": {"method": "A rough ceiling, as no path was searched: the equilibrium constant, times the rate at which the two products would rejoin if every collision of hard spheres 5 Å across did so, and at most kT/h. A barrier to rejoining, a change of spin or the need to line up makes the real rate lower, perhaps by powers of ten. It's the forward rate alone, in the high-pressure limit, so a small molecule at a reactor's pressure can be far slower, and a surface far faster. The rates aren't checked against measurements, and an error of 10 kJ/mol changes one 8-fold at 300 °C. The methods share their entropies, whose error can be tenfold too, and isn't in the spread.", "200 °C": {"log10_of_the_rate_per_s": {"ωB97M-V": -3.5, "PBE0-D3(BJ)": -4.1, "r²SCAN-D4": -4.3, "ωB97M(2)": -4.3, "CCSD(T)": -2.9}, "spread_across_methods_in_powers_of_ten": 1.4, "in_ωB97M-V": {"set_by": "the products' parting", "ΔH_kJ_per_mol": 188, "log10_of_the_prefactor_of_exp(−ΔH/RT)_per_s": 17.3}}, "300 °C": {"log10_of_the_rate_per_s": {"ωB97M-V": 0.2, "PBE0-D3(BJ)": -0.3, "r²SCAN-D4": -0.5, "ωB97M(2)": -0.5, "CCSD(T)": 0.7}, "spread_across_methods_in_powers_of_ten": 1.2, "in_ωB97M-V": {"set_by": "the products' parting", "ΔH_kJ_per_mol": 186, "log10_of_the_prefactor_of_exp(−ΔH/RT)_per_s": 17.2}}, "400 °C": {"log10_of_the_rate_per_s": {"ωB97M-V": 2.8, "PBE0-D3(BJ)": 2.3, "r²SCAN-D4": 2.2, "ωB97M(2)": 2.2, "CCSD(T)": 3.2}, "spread_across_methods_in_powers_of_ten": 1.0, "in_ωB97M-V": {"set_by": "the products' parting", "ΔH_kJ_per_mol": 185, "log10_of_the_prefactor_of_exp(−ΔH/RT)_per_s": 17.1}}}, "species": [{"species": "AuMe(PMe3)", "name": "methyl(trimethylphosphine)gold", "formula": "C4H12AuP", "spin": "singlet", "starts_relaxed": {"by the learned potential": 40, "by DFT, until clearly higher": 1}, "in_PBE0-D3(BJ)": {"bonds_to_the_centre": [{"ligand": "Me", "count": 1, "distances_Å": {"Au–C": 2.055}, "bond_order": 0.66, "relaxed_force_constant_N_per_m": 240, "ligand's_intrinsic_charge_e": -0.46}, {"ligand": "PMe3", "count": 1, "distances_Å": {"Au–P": 2.284}, "bond_order": 0.49, "relaxed_force_constant_N_per_m": 177, "ligand's_intrinsic_charge_e": 0.24}], "angles_degrees": {"C–Au–P": [180]}, "centre's_charge_e": {"intrinsic": 0.22, "Bader": -0.06}, "dipole_moment_D": 5.89, "highest_filled_level_eV": -6.22, "orbital_gap_eV": 5.8, "zero_point_energy_kJ_per_mol": 393.7, "entropy_at_298_K_J_per_mol_K": 426, "strongest_harmonic_infrared_bands_[cm⁻¹,km/mol]": [[959, 46], [975, 128], [1311, 32], [3026, 54], [3104, 36]], "atoms_Å": "Au 0.000 0.000 0.000; C -1.823 0.789 0.527; H -2.570 0.000 0.648; H -2.189 1.483 -0.235; H -1.756 1.335 1.472; C 3.460 0.208 -0.302; P 2.026 -0.876 -0.588; C 2.205 -1.328 -2.341; C 2.500 -2.407 0.274; H 3.331 1.132 -0.865; H 4.390 -0.277 -0.607; H 3.514 0.462 0.757; H 1.448 -2.068 -2.602; H 3.197 -1.736 -2.546; H 2.042 -0.445 -2.960; H 1.750 -3.175 0.084; H 2.530 -2.222 1.348; H 3.476 -2.763 -0.061"}}, {"species": "AuMe", "name": "methylgold", "formula": "CH3Au", "spin": "singlet", "spins_tried": ["singlet", "triplet"], "starts_relaxed": {"by the learned potential": 22, "by DFT, until clearly higher": 10}, "in_PBE0-D3(BJ)": {"bonds_to_the_centre": [{"ligand": "Me", "count": 1, "distances_Å": {"Au–C": 2.001}, "bond_order": 1.03, "relaxed_force_constant_N_per_m": 252, "ligand's_intrinsic_charge_e": -0.14}], "centre's_charge_e": {"intrinsic": 0.14, "Bader": -0.01}, "dipole_moment_D": 0.39, "highest_filled_level_eV": -7.04, "orbital_gap_eV": 4.98, "zero_point_energy_kJ_per_mol": 93.6, "entropy_at_298_K_J_per_mol_K": 258, "strongest_harmonic_infrared_bands_[cm⁻¹,km/mol]": [[801, 59], [1202, 40], [1441, 2], [3059, 10], [3169, 2]], "atoms_Å": "Au 0.000 0.000 0.000; C -0.574 1.166 -1.521; H -1.550 1.582 -1.271; H -0.629 0.545 -2.413; H 0.170 1.953 -1.635"}}, {"species": "PMe3", "name": "trimethylphosphine", "formula": "C3H9P", "smiles": "CP(C)C", "spin": "singlet"}], "run_times": ["search over shapes, conformers and spins, with the learned potential OrbMol-v2, 3 runs (5 to 18 atoms): 17 to 99 s each on 4 vCPUs (AMD EPYC).", "PBE0-D3(BJ) relaxations and vibrations, in the DFT code (18 atoms): 167 s on 8 vCPUs (AMD EPYC).", "single points in four functionals, with PBE0's charges and bond orders, in the DFT code (18 atoms): 144 s on 8 vCPUs (AMD EPYC).", "PBE0-D3(BJ) relaxations and vibrations, in the DFT code, 2 runs (5 to 13 atoms): 23 to 449 s each on 4 vCPUs (AMD EPYC).", "single points in four functionals, with PBE0's charges and bond orders, in the DFT code, 2 runs (5 to 13 atoms): 56 to 108 s each on 4 vCPUs (AMD EPYC).", "PBE0 single points without and with spin–orbit coupling, in the DFT code (18 atoms): 16 s on 8 vCPUs (AMD EPYC).", "CCSD(T) in a triple-zeta basis, and MP2 in a quadruple-zeta one, in the DFT code, 2 runs (13 to 18 atoms): 18 to 498 s each on 16 vCPUs (AMD EPYC).", "PBE0 single points without and with spin–orbit coupling, in the DFT code, 2 runs (5 to 13 atoms): 5 to 10 s each on 4 vCPUs (AMD EPYC).", "CCSD(T) in a triple-zeta basis, and MP2 in a quadruple-zeta one, in the DFT code (5 atoms): 19 s on 8 vCPUs (AMD EPYC).", "PBE0-D3(BJ) single points of the two unrelaxed fragments, in the DFT code (5 atoms): 15 s on 4 vCPUs (AMD EPYC)."]}